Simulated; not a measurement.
{"formula": "LiLa4AgO8", "space_group": "Cmmm", "property": "spin–orbit splittings at the band edges", "method": {"name": "r²SCAN with spin–orbit coupling", "program": "dft", "known_error": "In our tests on 11 semiconductors with no atom heavier than tellurium, r²SCAN's split-off energies were typically 5% under the measured ones (in Carrier and Wei, arXiv:cond-mat/0403409), while its gaps are usually too narrow, and its spin splittings have had only one test against measurement (Sakano et al., arXiv:1205.3005)."}, "notes": ["The bands, and so the gap, were made self-consistent with spin–orbit coupling, with no atom moved.", "The crystal has an inversion, which with time reversal keeps every level twofold, so no band's spins are split.", "Coordinates of k are in the reciprocal axes of the conventional cell.", "The remaining notes are on the crystal's structure and ground state.", "In our tests on oxides and fluorides of Cu or Ag that is beyond divalent, the gap in r²SCAN was typically 45 to 65% narrower than HSE06's, which may itself be too wide."], "structure": {"cell": {"a": 5.754, "b": 12.448, "c": 5.754}, "sites": [["Li", "2a", 0, 0, 0], ["Ag", "2c", 0.5, 0, 0.5], ["La", "4i", 0, 0.3513, 0], ["La", "4j", 0, 0.149, 0.5], ["O", "8m", 0.25, 0.25, 0.2496], ["O", "8o", 0.2529, 0, 0.253]], "relaxed_in": "r²SCAN", "starting_structure": "a calculated one, made by putting other elements into a structure from the Materials Project or the Crystallography Open Database and relaxing it with the learned potential PET-OMat"}, "values": {"r²SCAN_gap_without_the_coupling_eV": 1.13, "r²SCAN_gap_with_the_coupling_eV": 1.14, "valence_top_at": "near k = (0, 0, 0.46)", "conduction_bottom_at": "near k = (0.5, 0, 0.5)", "valence_spin_splitting_meV": 0, "valence_spin_splitting_coefficient_α_eV_Å": 0, "conduction_spin_splitting_meV": 0, "conduction_spin_splitting_coefficient_α_eV_Å": 0}, "ground_state": {"method": "r²SCAN", "program": "dft", "energy_above_hull_meV_per_atom": 0, "magnetic_order": "none"}, "notes_on_the_results": {"notes": ["Without the coupling, neither edge is a threefold level that lies clear of the other bands, so no split-off energy is given."]}, "run_times": {"this_property": ["r²SCAN+SOC single point with band energies (14 atoms, 48 k-points, with a search for the band edges over many further k-points): 21 s on 16 vCPUs (Intel Xeon)."]}}